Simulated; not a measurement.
{"formula": "ZnS", "space_group": "P6_3mc", "property": "elastic stiffness", "method": {"name": "r²SCAN, from the stresses under strains of about 1% with the atoms relaxed, at 0 K", "program": "dft", "known_error": "In our tests of r²SCAN on semiconductors and insulators without moments, the bulk modulus was typically 6% from the measured one (167 crystals), and the shear modulus 4%, mostly too high (57)."}, "notes": ["The constants are the independent ones, in Voigt's notation, with x along a and y in the plane of a and b.", "The first three moduli are a polycrystal's, as Hill's means of Reuss's and Voigt's bounds, and they give the sound speeds and the Debye temperature. The hydrostatic bulk modulus is a single crystal's, in the limit of zero pressure. The minimum conductivity is Cahill's estimate of what vibrations alone would carry in the same solid fully disordered, at high temperature, and isn't the crystal's.", "An elastically stable crystal can still have unstable vibrations.", "The remaining notes are on the crystal's structure and ground state.", "The gap in r²SCAN is typically 20 to 30% too narrow, by our tests."], "values": {"bulk_modulus_GPa": 78.5, "shear_modulus_GPa": 35.8, "young_modulus_GPa": 93.1, "poisson_ratio": 0.3, "elastically_stable": true, "elastic_constants_GPa": {"C11": 130, "C12": 60.2, "C13": 45.2, "C33": 146, "C44": 30.9}, "density_g_per_cm3": 4.13, "hydrostatic_bulk_modulus_GPa": 78.5, "bulk_modulus_bounds_GPa": [78.5, 78.5], "shear_modulus_bounds_GPa": [35.2, 36.3], "universal_anisotropy_index": 0.16, "bulk_over_shear_modulus": 2.2, "young_moduli_along_x_y_z_GPa": [97.4, 97.4, 124], "linear_compressibilities_along_x_y_z_per_TPa": [4.26, 4.26, 4.21], "longitudinal_sound_speed_km_per_s": 5.53, "transverse_sound_speed_km_per_s": 2.94, "mean_sound_speed_km_per_s": 3.29, "debye_temperature_K": 363, "minimum_lattice_thermal_conductivity_W_per_m_K": 0.87}, "measured": ["Measured on ZnS (sphalerite, F-43m): Debye temperature 310 K.", "Measured on ZnS (cubic, F-43m): Debye temperature 315 K (300 K).", "Measured on ZnS (phase not stated): Debye temperature 315 K (calorimetric, low-temperature limit).", "Measured on ZnS (phase not stated): Poisson's ratio 0.29 (CVD).", "Measured on ZnS (F-43m): Poisson's ratio 0.32 (295 K, Voigt-Reuss-Hill average of measured elastic constants).", "Measured on ZnS (F-43m): Poisson's ratio 0.28 (multispectral grade).", "Measured on ZnS (phase not stated): Young's modulus 75 GPa (single crystal).", "Measured on ZnS (zincblende, F-43m): Young's modulus 75 GPa.", "Measured on ZnS (phase not stated): Young's modulus 74.5 GPa (CVD).", "Measured on ZnS (zincblende, F-43m): bulk modulus 77 GPa (low-temperature limit).", "Measured on ZnS (β, F-43m): bulk modulus 76.6 GPa.", "Measured on ZnS (cubic, F-43m): bulk modulus 78 GPa (polycrystal, 293 K).", "Measured on ZnS (phase not stated): density 4.079 g/cm³ (300 K).", "Measured on ZnS (phase not stated): density 4100 kg/m³ (Ag-activated scintillator).", "Measured on ZnS (wurtzite, P63mc): density 4.1 g/cm³ (synthetic).", "Measured on ZnS (sphalerite, F-43m): longitudinal speed of sound 5.38 km/s (isotropic polycrystalline average).", "Measured on ZnS (sphalerite, F-43m): longitudinal speed of sound 5.31 km/s.", "Measured on ZnS (phase not stated): longitudinal speed of sound 5.51 km/s.", "Measured on ZnS (sphalerite, F-43m): shear modulus 31.5 GPa (298 K).", "Measured on ZnS (cubic, F-43m): shear modulus 31.5 GPa.", "Measured on ZnS (cubic, F-43m): shear modulus 33 GPa (polycrystal, 293 K, isotropic average from single-crystal data).", "Measured on ZnS (F-43m): transverse speed of sound 2.776 km/s (295 K, Voigt-Reuss-Hill average of measured elastic constants).", "Measured on ZnS (sphalerite, F-43m): transverse speed of sound 2.56 km/s (mean value for mineral)."], "structure": {"cell": {"a": 3.811, "c": 49.799}, "sites": [["Zn", "2a", 0, 0, 0], ["Zn", "2a", 0, 0, 0.1252], ["Zn", "2a", 0, 0, 0.3126], ["Zn", "2b", "1/3", "2/3", 0.0626], ["Zn", "2b", "1/3", "2/3", 0.2501], ["Zn", "2b", "1/3", "2/3", 0.4375], ["Zn", "2b", "1/3", "2/3", 0.6876], ["Zn", "2b", "1/3", "2/3", 0.875], ["S", "2a", 0, 0, 0.0469], ["S", "2a", 0, 0, 0.172], ["S", "2a", 0, 0, 0.3594], ["S", "2b", "1/3", "2/3", 0.1095], ["S", "2b", "1/3", "2/3", 0.297], ["S", "2b", "1/3", "2/3", 0.4844], ["S", "2b", "1/3", "2/3", 0.7345], ["S", "2b", "1/3", "2/3", 0.9219]], "relaxed_in": "r²SCAN", "starting_structure": "a measured one from the Crystallography Open Database"}, "ground_state": {"method": "r²SCAN", "program": "dft", "energy_above_hull_meV_per_atom": 0, "magnetic_order": "none"}, "run_times": {"this_property": ["r²SCAN relaxation in a fixed cell for the elastic constants, 5 runs (32 atoms, 64 k-points): from 18 s (1 step) to 2.0 min (4 steps) on 16 vCPUs (AMD EPYC), summing to 4.9 min."]}}